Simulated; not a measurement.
{"formula": "Na4Sr3P4", "space_group": "Immm", "property": "relaxed structure and formation energy", "method": {"name": "r²SCAN", "program": "dft", "known_error": "On compounds other than oxides and halides in our tests, it missed measured formation enthalpies by 0.06 eV per atom and volumes by 1.6% on average. Its competing phases and elements may have used any of our builds. Put on one zero, their energies agreed within 0.13 meV per atom in nine of ten, but about one magnetic run in fifty ended in another state."}, "notes": ["A learned potential took the relaxation's first steps, and DFT finished it. No distortion of lower symmetry was looked for, except any that an order of spins or orbitals brings, so the crystal may be unstable against one.", "The hull is built from a list of measured and predicted phases of these elements, in the same method. Most of those were relaxed by a learned potential and then loosely by DFT, which in a few left the potential's cell as it was.", "A label such as Sr1 counts that element's sites, in the structure's order.", "The formation energy is relative to bcc Na, fcc Sr (ferromagnetic in r²SCAN, unlike the real metal; the moments lower that metal by about 8 meV per Sr atom) and black P (measured enthalpies usually start from red P or else from white P, which lies higher).", "Our list of phases has no other structure of this formula, so none was compared."], "caution": "Some of these results are doubtful; see the notes after them.", "values": {"formation_energy_eV_per_atom": -0.837, "energy_above_hull_meV_per_atom": 67, "cohesive_energy_eV_per_atom": 2.95, "band_gap_eV": 0.47, "gap_is_direct": false, "least_direct_gap_eV": 0.65, "density_g_per_cm3": 3.01, "volume_Å3_per_atom": 24.03, "magnetic_order": "none", "dimensions_of_bonding": 3, "is_polar": false, "nearest_neighbours_Å": {"P–P": 2.3, "Na–P": 2.81, "Sr–P": 3.16}, "neighbours": {"Na": "4 P (2 at 2.81, 1 at 2.85 and 1 at 2.88 Å) [NaP₄ tetrahedron]", "Sr1": "6 P (2 at 3.16 and 4 at 3.47 Å) [SrP₆ octahedron, angles 84 to 96°]", "Sr2": "6 P (4 at 3.22 and 2 at 3.47 Å) and 6 Na (4 at 3.31 and 2 at 3.40 Å) [2 more P at 3.93 Å]", "P1": "1 P at 2.30 Å, 2 Na at 2.88 Å and 6 Sr (4 at 3.22 and 2 at 3.47 Å)", "P2": "6 Na (4 at 2.81 and 2 at 2.85 Å) and 3 Sr (1 at 3.16 and 2 at 3.47 Å)"}, "shortest_distances_of_other_pairs_Å": {"Na–Na": 2.99, "Sr–Sr": 3.79}, "lowest_mixture_of_other_formulas": [{"formula": "NaSrP", "space_group": "P-62m", "share_of_atoms": 0.727, "formation_energy_eV_per_atom": -0.989, "structure_is_from": "the Materials Project"}, {"formula": "Na5P4", "space_group": "C2/m", "share_of_atoms": 0.182, "formation_energy_eV_per_atom": -0.513, "structure_is_by_analogy": true}, {"formula": "Na2Sr3P4", "space_group": "P2_1/c", "share_of_atoms": 0.091, "formation_energy_eV_per_atom": -1.01, "structure_is_from": "the Materials Project"}], "energy_above_that_mixture_meV_per_atom": 67}, "structure": {"cell": {"a": 4.661, "b": 7.434, "c": 15.253}, "sites": [["Na", "8l", 0, 0.2986, 0.3246], ["Sr", "2a", 0, 0, 0], ["Sr", "4j", 0.5, 0, 0.3759], ["P", "4h", 0, 0.1547, 0.5], ["P", "4i", 0, 0, 0.2074]], "relaxed_in": "r²SCAN", "before_relaxation": {"source": "a calculated one from the Open Quantum Materials Database", "space_group": "Immm", "cell": {"a": 4.671, "b": 7.382, "c": 15.251}, "sites": [["Na", "8l", 0, 0.2986, 0.3251], ["Sr", "2a", 0, 0, 0], ["Sr", "4j", 0.5, 0, 0.3762], ["P", "4h", 0, 0.1559, 0.5], ["P", "4i", 0, 0, 0.2066]]}}, "notes_on_the_results": {"notes": ["With a gap as narrow as this crystal's, r²SCAN can put the wrong valley lowest, as it does in Ge.", "Through its 4 P, Na shares edges with 3 Na and 5 Sr, and corners with 10 Na (Na–P–Na 102 to 160°) and 5 Sr. Through its 6 P, Sr1 shares edges with 8 Na and 6 Sr, and corners with 4 Na and 12 Sr (Sr–P–Sr 138 to 139°). Through its 6 P, Sr2 shares faces with 3 Sr, edges with 6 Na and 4 Sr, and corners with 8 Na and 6 Sr (Sr–P–Sr 138 to 139°).", "No moments survive from a start with parallel spins.", "The band gap is indirect, from the zone-boundary point k = (0, 0, 1) to a point near k = (0, 0.5, 0). The least direct gap lies at a point near k = (0, 0.44, 0). Here k is in the reciprocal axes of the conventional cell.", "In r²SCAN, a gap as narrow as this crystal's is often half the real one, or less."]}, "run_times": {"relaxation_and_ground_state": ["The learned potential PET-MAD, first guess at the structure, which DFT may not use (11 atoms): 13 s on 4 vCPUs (AMD EPYC).", "r²SCAN single point, 2 runs (11 atoms): 7 s (45 k-points, spin-polarised) and 12 s (135 k-points) on 4 vCPUs (Intel Xeon).", "r²SCAN relaxation (11 atoms, 64 k-points, 5 steps): 15 s on 4 vCPUs (Intel Xeon).", "r²SCAN single point with band energies (11 atoms, 96 k-points, bands at 98 k-points): 8 s on 16 vCPUs (Intel Xeon).", "r²SCAN single point with band energies (11 atoms, 96 k-points, bands at 13 k-points): 9 s on 4 vCPUs (Intel Xeon).", "Together these used 5.9 vCPU-minutes."]}}